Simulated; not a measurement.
{"material": "amorphous SiO₂/largely crystalline HfO₂ with an oxide layer of 75% B and 25% Ag", "family": "dipole layers between amorphous silica and largely crystalline hafnia", "design": {"dopant": "Ag", "codopant": "B", "share": 75}, "added_cations_1e14_per_cm2": {"Ag": 1.81, "B": 5.44}, "method": "Learned potentials made this structure. NEP89 quenched the two films, and PET-MAD relaxed them, and then, with every mass set to 25 u, melted the middle of the stack at 5000 K, held it at 3200 K for 4.5 ps, cooled it to 1400 K in 9 ps and then to 100 K, and relaxed it. r²SCAN at 500 eV (PAW, Γ point, dipole correction) then relaxed it for up to 12 steps, towards 0.12 eV/Å. Atoms tagged 0 stayed where the potentials put them, and those tagged 2 moved as one body. The undoped stacks' and crystalline oxides' values were calculated beforehand in the DFT code, with the same PAW files. A threshold shift is the vacuum step of a blank, which is the same stack with a layer of HfO₂, less this stack's.", "check_against_measurements": "This method missed its check: for six elements, differences between mean shifts were 0.32 V off, where 0.25 was allowed and predicting no change gives 0.44. That supports a large change's direction, and not its size. The other quantities are unchecked. No measured shift was compared for Ag. No measured shift was compared for B.", "limits": "There is no silicon channel, gate metal or fixed charge, and the layer was put at the interface by hand. The potentials have no explicit long-range electrostatics. PET-MAD's energies favour large dipoles more than r²SCAN's do, so it probably exaggerates differences between layers. The slab's free faces can set its gap. The melt's height is fixed by an assumed volume for each oxide, which the added thickness mostly repeats.", "note": "This is one small glass. Its step scatters from glass to glass by 0.6 to 1.2 V, depending on the layer, so only the mean of many is a prediction. A state's shares are as the DFT code divides it among the atoms, and another division would give other shares.", "zero_of_the_shifts": "The blank only adds HfO₂ to HfO₂, which should shift nothing, yet its vacuum step lies 0.26 ± 0.05 V from that of the stack with no layer, for an unknown cause. So the zero of these shifts is unsure by about that much, and those from the blank were mostly more negative than the measured ones.", "threshold_shift_of_all_cells_V": {"mean": -0.613, "standard_error": 0.095, "cells": 127, "mean_from_the_stack_with_no_layer": -0.352}, "r2SCAN": {"vacuum_step_hafnia_less_silica_eV": -0.471, "slab_gap_eV": 3.453, "highest_filled_state_shares": {"O": 0.38, "Si": 0.0, "Hf": 0.03, "Ag": 0.59, "B": 0.01}, "lowest_empty_state_shares": {"O": 0.44, "Si": 0.03, "Hf": 0.15, "Ag": 0.34, "B": 0.04}, "threshold_shift_V": -1.147, "largest_force_left_eV_per_angstrom": 0.115, "dopants": {"Ag": {"effective_coordination_number": 2.76, "oxygen_bond_angstrom": 2.26, "share_of_its_oxygens_on_Si": 0.17, "share_of_its_oxygens_on_Hf": 0.83}, "B": {"effective_coordination_number": 2.95, "oxygen_bond_angstrom": 1.37, "share_of_its_oxygens_on_Si": 0.25, "share_of_its_oxygens_on_Hf": 0.69}}, "Si_O_Si_bridges": 45, "oxygens_on_one_Si": 6, "O_O_bonds": 0}, "structure_from_the_learned_potentials": {"cell_angstrom": [10.5, 10.5, 29.0], "elements": "O O O O O O Si Si O Si Si O Si Si O O O Si O O O O O Si O Si O O O O O O Si O O Si Si Si O Si O O O O Si O O O Si O O Si Si Si O Si O O O Si O Si O O O Si O O O Si O O O Hf O Hf O O Hf O O O O O Hf Hf O O O O O O Hf O Hf O O O O Hf O O O O O O Hf Hf Hf Hf O O Hf O O O Hf Hf O O O Hf O O O Hf Hf Hf O Hf O O O Hf Hf O O Hf O O O O O Hf O Ag B O O B O O B O O O O Ag B B O B", "tags": "010010110101110000001111100001100101110110010101000011100010001111111111211221122212122212112112111122211112121122222122212122222121121112112111111111111111111111", "positions_angstrom": [[6.141, 8.973, 7.613], [10.49, 4.565, 11.456], [9.391, 1.949, 9.372], [10.166, 5.298, 6.566], [1.023, 7.75, 10.146], [6.963, 2.756, 8.725], [8.346, 3.213, 9.515], [0.77, 10.26, 13.496], [1.742, 6.793, 5.794], [4.365, 8.608, 10.72], [8.683, 5.002, 7.173], [8.749, 0.288, 11.376], [9.13, 4.198, 12.245], [5.537, 9.983, 12.995], [5.403, 3.307, 6.767], [3.148, 7.397, 7.971], [1.824, 9.548, 8.296], [3.17, 6.574, 6.567], [3.683, 3.306, 8.745], [4.172, 9.455, 9.362], [5.58, 9.307, 11.524], [9.505, 3.335, 13.594], [8.541, 5.627, 12.733], [3.634, 3.581, 10.435], [4.555, 7.033, 10.474], [0.199, 6.823, 6.317], [8.494, 9.266, 6.889], [4.538, 7.1, 5.838], [6.724, 8.22, 5.317], [3.429, 2.24, 11.343], [1.353, 4.338, 13.659], [7.877, 6.436, 6.951], [0.592, 8.653, 8.883], [2.454, 4.546, 11.016], [10.077, 9.801, 9.366], [9.028, 0.412, 9.807], [1.583, 8.012, 11.633], [8.442, 9.879, 12.66], [7.638, 0.006, 9.127], [7.541, 6.792, 12.242], [4.927, 8.874, 13.995], [3.407, 5.007, 6.818], [8.854, 4.558, 8.746], [1.558, 6.594, 12.398], [5.357, 8.448, 6.256], [3.178, 7.927, 15.268], [4.016, 9.436, 6.598], [4.597, 0.776, 13.09], [8.147, 7.855, 6.107], [7.968, 3.675, 6.487], [6.979, 1.038, 6.779], [7.304, 10.127, 7.6], [3.316, 1.745, 12.9], [5.517, 5.768, 10.21], [7.062, 10.349, 13.381], [4.506, 4.257, 7.734], [0.11, 7.644, 7.719], [5.345, 5.358, 8.647], [8.277, 8.266, 12.314], [3.329, 9.028, 8.046], [9.567, 7.525, 5.339], [6.842, 2.643, 7.115], [8.174, 3.487, 11.124], [0.849, 2.219, 15.378], [3.045, 8.702, 11.646], [0.228, 3.648, 14.69], [4.997, 4.381, 10.898], [1.056, 9.578, 14.897], [6.96, 6.308, 10.778], [1.382, 5.001, 12.145], [0.678, 9.156, 12.311], [1.877, 0.939, 13.108], [10.354, 3.526, 23.681], [1.544, 1.093, 19.594], [5.268, 0.047, 17.992], [10.352, 10.217, 22.156], [5.103, 9.098, 21.868], [6.82, 5.231, 20.04], [5.13, 6.669, 19.624], [5.102, 6.376, 21.669], [5.103, 3.847, 21.859], [6.85, 3.527, 23.678], [3.178, 2.431, 19.589], [8.602, 9.102, 21.863], [5.017, 1.234, 19.532], [6.852, 4.965, 22.149], [10.355, 6.333, 23.621], [10.35, 1.083, 23.632], [6.864, 10.463, 20.048], [1.601, 9.097, 21.864], [1.559, 3.214, 17.434], [3.351, 5.102, 20.032], [1.602, 7.624, 23.252], [4.969, 5.326, 18.034], [3.37, 3.916, 18.315], [8.603, 3.852, 21.867], [10.469, 2.481, 19.321], [8.388, 5.427, 18.018], [7.009, 8.464, 16.257], [6.869, 9.371, 18.226], [5.11, 1.126, 21.672], [8.602, 6.379, 21.666], [3.349, 8.773, 23.683], [1.826, 0.948, 17.279], [9.609, 10.482, 13.678], [6.793, 7.761, 19.594], [3.574, 6.531, 16.688], [1.602, 2.378, 23.257], [8.631, 6.666, 19.55], [5.102, 7.626, 23.255], [10.241, 4.473, 15.971], [5.142, 7.742, 17.462], [10.354, 4.963, 22.149], [3.353, 6.33, 23.625], [1.607, 6.374, 21.667], [10.351, 8.774, 23.68], [3.352, 10.211, 22.154], [8.632, 1.382, 19.479], [6.852, 6.333, 23.624], [6.853, 8.775, 23.681], [8.603, 1.131, 21.672], [10.109, 4.12, 18.025], [1.604, 3.845, 21.863], [8.773, 8.318, 18.316], [3.354, 3.524, 23.68], [3.353, 4.963, 22.15], [8.602, 7.629, 23.251], [5.104, 2.379, 23.254], [3.355, 1.082, 23.624], [6.794, 3.961, 18.456], [1.598, 1.124, 21.674], [5.54, 6.544, 15.535], [3.272, 0.02, 20.024], [6.853, 10.217, 22.156], [1.997, 9.472, 16.594], [10.317, 0.064, 20.053], [4.878, 4.956, 13.881], [8.603, 2.379, 23.258], [0.124, 7.802, 19.45], [10.353, 5.265, 19.788], [6.857, 1.084, 23.632], [3.523, 7.706, 19.945], [5.118, 2.813, 17.896], [1.888, 6.741, 19.527], [3.618, 2.919, 14.023], [9.077, 0.031, 15.905], [6.015, 7.62, 16.362], [3.517, 4.586, 15.796], [8.467, 2.944, 17.928], [5.598, 6.076, 14.216], [3.691, 10.169, 15.58], [6.81, 2.49, 19.795], [1.419, 2.111, 16.638], [2.154, 5.547, 17.872], [0.246, 9.427, 17.613], [6.333, 6.745, 13.312], [2.376, 7.891, 17.704], [4.867, 1.465, 16.113], [10.098, 8.629, 18.455], [3.972, 4.155, 14.589], [8.204, 0.326, 17.86], [3.959, 9.021, 14.922]]}, "structure_after_r2SCAN": {"cell_angstrom": [10.5, 10.5, 29.0], "elements": "O O O O O O Si Si O Si Si O Si Si O O O Si O O O O O Si O Si O O O O O O Si O O Si Si Si O Si O O O O Si O O O Si O O Si Si Si O Si O O O Si O Si O O O Si O O O Si O O O Hf O Hf O O Hf O O O O O Hf Hf O O O O O O Hf O Hf O O O O Hf O O O O O O Hf Hf Hf Hf O O Hf O O O Hf Hf O O O Hf O O O Hf Hf Hf O Hf O O O Hf Hf O O Hf O O O O O Hf O Ag B O O B O O B O O O O Ag B B O B", "tags": "010010110101110000001111100001100101110110010101000011100010001111111111211221122212122212112112111122211112121122222122212122222121121112112111111111111111111111", "positions_angstrom": [[6.141, 8.973, 7.613], [10.454, 4.546, 11.389], [9.391, 1.949, 9.372], [10.166, 5.298, 6.566], [1.045, 7.704, 10.096], [6.963, 2.756, 8.725], [8.341, 3.209, 9.506], [0.74, 10.193, 13.41], [1.742, 6.793, 5.794], [4.355, 8.574, 10.707], [8.683, 5.002, 7.173], [8.729, 0.279, 11.363], [9.099, 4.182, 12.195], [5.529, 9.932, 12.95], [5.403, 3.307, 6.767], [3.148, 7.397, 7.971], [1.824, 9.548, 8.296], [3.17, 6.574, 6.567], [3.683, 3.306, 8.745], [4.172, 9.455, 9.362], [5.594, 9.25, 11.482], [9.459, 3.268, 13.498], [8.531, 5.612, 12.702], [3.624, 3.556, 10.42], [4.535, 7.0, 10.461], [0.199, 6.823, 6.317], [8.494, 9.266, 6.889], [4.538, 7.1, 5.838], [6.724, 8.22, 5.317], [3.398, 2.186, 11.261], [1.31, 4.267, 13.583], [7.877, 6.436, 6.951], [0.592, 8.653, 8.883], [2.445, 4.521, 10.994], [10.077, 9.801, 9.366], [9.028, 0.412, 9.806], [1.568, 7.969, 11.597], [8.414, 9.851, 12.632], [7.638, 0.006, 9.127], [7.52, 6.761, 12.201], [4.93, 8.813, 13.932], [3.407, 5.007, 6.818], [8.854, 4.558, 8.746], [1.514, 6.557, 12.367], [5.357, 8.448, 6.256], [3.164, 7.817, 15.143], [4.016, 9.436, 6.598], [4.563, 0.704, 12.987], [8.147, 7.855, 6.107], [7.968, 3.675, 6.487], [6.979, 1.038, 6.779], [7.304, 10.127, 7.6], [3.278, 1.661, 12.804], [5.51, 5.744, 10.212], [7.04, 10.335, 13.342], [4.506, 4.257, 7.734], [0.11, 7.644, 7.719], [5.345, 5.358, 8.647], [8.238, 8.241, 12.286], [3.329, 9.028, 8.046], [9.567, 7.525, 5.339], [6.842, 2.643, 7.115], [8.121, 3.485, 11.094], [0.771, 2.105, 15.232], [3.032, 8.657, 11.632], [0.18, 3.558, 14.59], [4.987, 4.353, 10.883], [1.04, 9.423, 14.753], [6.966, 6.286, 10.722], [1.346, 4.964, 12.093], [0.627, 9.123, 12.198], [1.839, 0.865, 13.0], [10.262, 3.379, 23.515], [1.46, 0.94, 19.435], [5.187, -0.082, 17.829], [10.26, 10.069, 21.989], [5.01, 8.951, 21.702], [6.733, 5.104, 19.873], [5.048, 6.543, 19.482], [5.01, 6.229, 21.503], [5.011, 3.699, 21.693], [6.758, 3.38, 23.512], [3.084, 2.289, 19.428], [8.51, 8.954, 21.696], [4.925, 1.098, 19.366], [6.76, 4.818, 21.983], [10.263, 6.185, 23.454], [10.258, 0.936, 23.466], [6.774, 10.333, 19.882], [1.509, 8.949, 21.698], [1.488, 3.087, 17.275], [3.264, 4.97, 19.876], [1.509, 7.477, 23.086], [4.863, 5.221, 17.878], [3.28, 3.785, 18.174], [8.511, 3.704, 21.7], [10.403, 2.347, 19.155], [8.31, 5.305, 17.865], [6.948, 8.352, 16.083], [6.787, 9.241, 18.079], [5.018, 0.978, 21.505], [8.51, 6.232, 21.5], [3.257, 8.625, 23.516], [1.754, 0.82, 17.112], [9.596, 10.435, 13.629], [6.711, 7.639, 19.447], [3.504, 6.402, 16.565], [1.51, 2.23, 23.091], [8.542, 6.543, 19.389], [5.01, 7.478, 23.089], [10.18, 4.384, 15.854], [5.083, 7.639, 17.308], [10.262, 4.816, 21.983], [3.261, 6.183, 23.458], [1.515, 6.226, 21.5], [10.258, 8.627, 23.513], [3.26, 10.064, 21.988], [8.551, 1.259, 19.327], [6.76, 6.186, 23.457], [6.761, 8.628, 23.515], [8.511, 0.984, 21.505], [10.037, 3.995, 17.896], [1.512, 3.697, 21.696], [8.694, 8.203, 18.157], [3.262, 3.377, 23.513], [3.261, 4.815, 21.983], [8.509, 7.482, 23.085], [5.012, 2.232, 23.087], [3.263, 0.935, 23.458], [6.716, 3.826, 18.303], [1.506, 0.977, 21.508], [5.504, 6.402, 15.421], [3.182, -0.127, 19.84], [6.76, 10.07, 21.99], [1.934, 9.341, 16.472], [10.221, -0.07, 19.888], [4.798, 4.867, 13.749], [8.511, 2.231, 23.092], [0.034, 7.673, 19.301], [10.268, 5.136, 19.638], [6.765, 0.937, 23.465], [3.437, 7.566, 19.784], [5.028, 2.695, 17.758], [1.797, 6.607, 19.378], [3.559, 2.828, 13.915], [9.036, -0.004, 15.811], [5.963, 7.506, 16.218], [3.446, 4.464, 15.675], [8.396, 2.82, 17.788], [5.535, 5.97, 14.101], [3.605, 10.085, 15.448], [6.722, 2.364, 19.638], [1.352, 1.985, 16.491], [2.058, 5.419, 17.723], [0.185, 9.319, 17.482], [6.258, 6.655, 13.195], [2.304, 7.756, 17.563], [4.864, 1.346, 15.939], [10.018, 8.511, 18.311], [3.909, 4.06, 14.472], [8.109, 0.211, 17.713], [3.917, 8.933, 14.821]]}, "run_times": ["melt and quench of 2 cells with the learned potential PET-MAD, 64 runs (162 atoms): 2,825 to 5,617 s each on 4 vCPUs (AMD EPYC, Intel Xeon).", "r²SCAN relaxation, 127 runs (162 atoms): 125 to 1,172 s each on 16 vCPUs (AMD EPYC, Intel Xeon).", "HSE06 single point, 4 runs (162 atoms): 470 to 717 s each on 16 vCPUs (AMD EPYC, Intel Xeon)."]}